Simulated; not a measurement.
{"formula": "LaMgBi2", "space_group": "P4/mmm", "property": "plasma frequency and Fermi velocity", "method": {"name": "r²SCAN+rVV10", "program": "The DFT code and BoltzTraP2 26.3.1", "known_error": "In our tests on 28 metals, its plasma frequencies missed the measured ones by 13% in the median and were mostly too high, most of all in the magnets Fe and FeSn, at 1.7 and 2.6 times the measured."}, "notes": ["BoltzTraP2 interpolated the bands from 2730 irreducible k-points. The sums over the Fermi surface are at 300 K, without spin–orbit coupling. The plasma frequency is Drude's, unscreened. All electrons are taken to have one mean free path λ, which isn't calculated. Correlations that make electrons heavier are left out."], "caution": "The crystal's structure or ground state is in some doubt; see the notes after the results.", "structure": {"cell": {"a": 5.167, "c": 4.373}, "sites": [["La", "1a", 0, 0, 0], ["Mg", "1c", 0.5, 0.5, 0], ["Bi", "2e", 0, 0.5, 0.5]], "relaxed_in": "r²SCAN+rVV10", "starting_structure": "a calculated one from the Alexandria database"}, "values": {"plasma_frequency_eV": 6.53, "rms_fermi_velocity_1e5_m_per_s": 9.59, "resistivity_times_mean_free_path_1e-16_ohm_m2": 11.4, "lowest_plasma_frequency_eV": 5.21, "highest_plasma_frequency_eV": 7.1, "resistivity_times_mean_free_path_along_best_axis_1e-16_ohm_m2": 9.76, "resistivity_times_mean_free_path_along_worst_axis_1e-16_ohm_m2": 17.2}, "ground_state": {"method": "r²SCAN+rVV10", "program": "dft", "energy_above_hull_meV_per_atom": 145, "magnetic_order": "none"}, "notes_on_the_results": {"notes": ["The plasma frequency is 7.10 eV in the ab plane and 5.21 along c, with a root mean square of 6.53. On their own k-mesh, these sums have 0.52 states per eV and atom at the Fermi level.", "The resistivity times λ is 9.76 × 10⁻¹⁶ Ω m² in the ab plane and 17.2 along c, with a harmonic mean of 11.4.", "The remaining notes are on the crystal's structure and ground state.", "Another structure of this formula, one from Alexandria in space group P4/nmm, lies 97 meV per atom below the crystal."]}, "run_times": {"this_property": ["r²SCAN+rVV10 single point with band energies, 2 runs (4 atoms, 384 k-points): 10 s (bands at 80 k-points) and 12 s (bands at 180 k-points) on 4 vCPUs (Intel Xeon).", "r²SCAN+rVV10 single point with band energies, 7 runs (4 atoms, 384 k-points): from 8 s (bands at 320 k-points) to 21 s (bands at 2,730 k-points) on 16 vCPUs (Intel Xeon), summing to 81 s.", "BoltzTraP2, band interpolation and Boltzmann transport, 5 runs (4 atoms, 3 bands): from 9 s (80 irreducible k-points) to 49 s (2,730 irreducible k-points) on 4 vCPUs (Intel Xeon), summing to 91 s.", "Together these used 29 vCPU-minutes."]}}